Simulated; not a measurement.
{"formula": "GeSiO4", "space_group": "I-4", "property": "refractive index and optical absorption", "method": {"name": "r²SCAN by independent particles, moved to HSE06's gap, without excitons, local fields, phonons or spin–orbit coupling", "program": "dft", "known_error": "In our tests on 54 crystals with direct gaps over 1.2 eV, it missed the refractive index measured below the gap by 3% on average, while Abbe numbers were about a quarter too high, and absorption near the edge was often only half the measured."}, "notes": ["The onsets share the error of HSE06's gap. In our tests on 19 crystals other than halides to which it gave over 6 eV, HSE06 missed the measured gap, mostly an edge of absorption, by 0.65 eV on average, and was usually too narrow.", "The remaining notes are on the crystal's structure and ground state.", "The gap in r²SCAN is typically 20 to 30% too narrow, by our tests."], "structure": {"cell": {"a": 4.96, "c": 7.441}, "sites": [["Ge", "2a", 0, 0, 0], ["Si", "2c", 0, 0.5, 0.25], ["O", "8g", 0.1294, 0.2606, 0.1294]], "relaxed_in": "r²SCAN", "starting_structure": "a calculated one from the Alexandria database"}, "values": {"refractive_index_at_long_wavelengths": 1.52, "electronic_permittivity": 2.32, "refractive_index_at_589_nm": 1.53, "refractive_index_at_589_nm_by_polarisation": {"across c": 1.54, "along c": 1.53}, "birefringence_at_long_wavelengths": 0.012, "birefringence_at_589_nm": 0.012, "abbe_number": 70, "onset_of_direct_absorption_at_1_per_μm_eV": 7.49, "onset_above_band_gap_eV": 0.68, "onset_of_direct_absorption_at_10_per_μm_eV": 7.87, "direct_absorption_at_589_nm_per_μm": 0, "efficiency_of_an_ideal_solar_cell_0.5_μm_thick_by_direct_absorption_percent": 0.0}, "ground_state": {"method": "r²SCAN", "program": "dft", "energy_above_hull_meV_per_atom": 50, "magnetic_order": "none"}, "notes_on_the_results": {"notes": ["Every transition is moved up by 1.24 eV, which makes the least direct gap 6.88 eV, as in HSE06. The band gap in HSE06 is 6.80 eV, and without phonons nothing is absorbed between the two.", "The transition across r²SCAN's least direct gap, at Γ, is weak: its Kane energy 2|p|²/m is 0.18 eV, as a mean over polarisations (0.26 across c and 0.00 along c). That is summed over the 2 transitions within about 0.03 eV of the lowest. The first transition at that point whose mean Kane energy is 1 eV or more lies 0.77 eV higher.", "Direct absorption that is under 1 per μm, but can still matter in a thick piece, begins at the least direct gap of 6.88 eV.", "Some polarisation reaches 1 per μm at 7.41 eV, and at 7.57 eV all of them do, a spread of 0.17 eV. By axis, it is first reached at 7.57 eV across c and 7.41 eV along c.", "Up to 14 eV, the mean ε₂, smoothed, has peaks of 2.4 at 9.2 eV, 1.5 at 11.0 eV, 2.9 at 12.1 eV and 3.4 at 13.3 eV."]}, "run_times": {"this_property": ["HSE06 single point with band energies (6 atoms, 4×4×4 k-mesh, bands at 1 k-point): 14 s on 16 vCPUs (Intel Xeon).", "r²SCAN single point with independent-particle optics, 2 runs (6 atoms, 6×6×6 k-mesh): 8 s (1 k-point for the optics, 14 empty bands) and 35 s (22 empty bands) on 4 vCPUs.", "Together these used 6.6 vCPU-minutes."]}}